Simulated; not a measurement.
{"formula": "Ru2Sn3", "space_group": "P-4c2", "property": "relaxed structure and formation energy", "method": {"name": "r²SCAN", "program": "dft", "known_error": "On alloys and other crystals with few anions or none in our tests, it missed measured formation enthalpies by 0.05 eV per atom and volumes by 1.5% on average."}, "notes": ["A learned potential took the relaxation's first steps, and DFT finished it. No distortion of lower symmetry was looked for, except any that an order of spins or orbitals brings, so the crystal may be unstable against one.", "The values with spin–orbit coupling rest on a further run, with no atom moved. All the others leave it out.", "The hull is built from a list of measured and predicted phases of these elements, in the same method. Most of those were relaxed by a learned potential and then loosely by DFT, which in a few left the potential's cell as it was.", "In our tests the cohesive energies of 22 transition metals missed by 0.4 eV per atom on average, and a compound carries its elements' errors in proportion.", "A label such as Ru1 counts that element's sites, in the structure's order.", "The formation energy is relative to hcp Ru and grey Sn.", "r²SCAN puts grey tin, the reference for Sn, about 0.1 eV per atom too far below white tin, the metal (against the real difference in Mehl et al., arXiv:2010.07168). So a metal's formation energy can be about 0.1 eV too high for each Sn atom, as our fit to measured intermetallics also finds, with a wide scatter. That changes its energy above the hull only where elemental Sn is a competing phase."], "caution": "Some of these results are doubtful; see the notes after them.", "structure": {"cell": {"a": 6.196, "c": 9.973}, "sites": [["Ru", "2a", 0, 0, 0.25], ["Ru", "2d", 0.5, 0.5, 0], ["Ru", "4i", 0, 0.5, 0.1238], ["Sn", "4e", 0.3205, 0.3205, 0.25], ["Sn", "8j", 0.1582, 0.2782, 0.9159]], "relaxed_in": "r²SCAN", "before_relaxation": {"source": "a measured one from the Crystallography Open Database", "space_group": "P-4c2", "cell": {"a": 6.172, "c": 9.915}, "sites": [["Ru", "2a", 0, 0, 0.25], ["Ru", "2d", 0.5, 0.5, 0], ["Ru", "4i", 0, 0.5, 0.125], ["Sn", "4e", 0.323, 0.323, 0.25], ["Sn", "8j", 0.155, 0.284, 0.917]]}}, "values": {"formation_energy_eV_per_atom": -0.151, "energy_above_hull_meV_per_atom": 0, "cohesive_energy_eV_per_atom": 4.63, "band_gap_eV": 0.0, "states_at_fermi_level_per_eV_per_atom": null, "unenhanced_sommerfeld_coefficient_mJ_per_K2_per_mol_of_atoms": null, "density_g_per_cm3": 9.69, "volume_Å3_per_atom": 19.14, "magnetic_order": "none", "formation_energy_with_spin_orbit_eV_per_atom": -0.147, "band_gap_with_spin_orbit_eV": 0.0, "states_at_fermi_level_with_spin_orbit_per_eV_per_atom": null, "dimensions_of_bonding": 3, "is_polar": false, "nearest_neighbours_Å": {"Ru–Sn": 2.58}, "neighbours": {"Ru1": "6 Sn (4 at 2.58 and 2 at 2.81 Å)", "Ru2": "8 Sn (4 at 2.66 and 4 at 2.95 Å)", "Ru3": "8 Sn (6 at 2.60 to 2.76 and 2 at 3.37 Å) and 4 Ru (2 at 3.33 and 2 at 3.34 Å)", "Sn1": "5 Ru (2 at 2.60, 1 at 2.81 and 2 at 2.95 Å) and 3 Sn at 3.15 Å", "Sn2": "5 Ru (4 at 2.58 to 2.76 and 1 at 3.37 Å) and 7 Sn at 3.15 to 3.49 Å"}, "lowest_mixture_of_other_formulas": [{"formula": "Ru3Sn7", "space_group": "Im-3m", "share_of_atoms": 0.857, "formation_energy_eV_per_atom": -0.166, "structure_is_from": "the Materials Project"}, {"formula": "Ru", "share_of_atoms": 0.143}], "energy_above_that_mixture_meV_per_atom": -9}, "measured": ["Measured at an unlisted temperature: a = 6.172 Å and c = 9.915 Å (Monatshefte für Chemie 95, 1538, 1964; COD 1522877). The relaxed volume is 1.4% larger. In the measured cell, the relaxed fractional coordinates put every atom within 0.05 Å of its measured place.", "Measured: volume 18.88 Å³/atom (diffraction)."], "notes_on_the_results": {"notes": ["Another structure of this formula, one built by analogy with a form of Ru₂Ge₃, in space group Pcca, is level with the crystal, and has nearly the same volume.", "The relaxed crystal is itself among the listed phases, one from the Materials Project, and the Materials Project or the COD lists a sample in its space group.", "No lower state came from starting with parallel spins.", "It has no gap, as the valence and conduction bands overlap, by at least 0.05 eV.", "With spin–orbit coupling any gap is at most 0.02 eV.", "Its bands, in r²SCAN, touch or overlap only slightly, and that functional can close a real gap.", "No value is given for the states at the Fermi level or the Sommerfeld coefficient, since the states vary too steeply with energy there for an average to describe them."]}, "run_times": {"relaxation_and_ground_state": ["r²SCAN single point, 2 runs (20 atoms): 57 s (96 k-points, light settings) and 3.0 min (36 k-points, spin-polarised) on 4 vCPUs.", "r²SCAN single point, 3 runs (20 atoms): from 19 s to 50 s (both of those: 96 k-points, spin-polarised, light settings) on 16 vCPUs (AMD EPYC), summing to 89 s.", "r²SCAN relaxation (20 atoms, 100 k-points, 6 steps): 65 s on 16 vCPUs (AMD EPYC).", "r²SCAN single point with band energies, 3 runs (20 atoms, 128 k-points): from 33 s (bands at 16 k-points) to 84 s (bands at 209 k-points) on 16 vCPUs, summing to 2.5 min.", "r²SCAN single point with density of states (20 atoms, 75 k-points, 600-point k-mesh for the density of states): 37 s on 16 vCPUs (AMD EPYC).", "r²SCAN+SOC single point with density of states (20 atoms, 75 k-points, 600-point k-mesh for the density of states): 15 min on 16 vCPUs (Intel Xeon).", "r²SCAN+SOC single point with band energies (20 atoms, 75 k-points, bands at 14 k-points): 2.3 min on 16 vCPUs (AMD EPYC).", "Together these used 6.3 vCPU-hours."]}}